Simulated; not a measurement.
{"formula": "Al2VO5", "space_group": "Cmcm", "property": "lattice thermal conductivity", "of": {"temperature_K": 600}, "method": {"name": "the phonons' Boltzmann equation with three-phonon, four-phonon and isotope scattering but none by spins, and wave-like tunnelling between branches, on forces from r²SCAN+U", "program": "The DFT code, phono3py 4.13 and FourPhonon 1.3, with our own scripts for the force constants", "known_error": "In our tests near 300 K, some in PBEsol, crystals that were too anharmonic for this method or had imaginary modes came out at 0.3 to 4 times the measured value."}, "notes": ["Those differ slightly, which adds to the error of any difference between the runs, and can by itself fail a check.", "The crystal is taken as perfectly ordered, and any mixing of its elements on one kind of site, as in a solid solution, would usually lower the conductivity, and greatly if their masses differ widely.", "An element's sites are numbered in the order in which the structure lists them.", "Wavevectors q are in the reciprocal axes of the conventional cell.", "The remaining notes are on the crystal's structure and ground state.", "r²SCAN+U can choose the wrong magnetic order, or give one to a crystal that really has none.", "A U can give moments to a compound with one d electron that really has none, as it does the metal SrVO₃, and VO₂, whose ions really pair."], "caution": "Some of these results are doubtful; see the notes after them.", "structure": {"cell": {"a": 3.546, "b": 9.329, "c": 9.71}, "sites": [["Al", "8f", 0, 0.1411, 0.0552], ["V", "4c", 0, 0.8209, 0.25], ["O", "4c", 0, 0.2468, 0.25], ["O", "8f", 0, 0.0451, 0.6158], ["O", "8f", 0, 0.3122, 0.569]], "relaxed_in": "r²SCAN+U (U = 1 eV on V)", "starting_structure": "a calculated one from the Alexandria database"}, "values": {"conductivity_W_per_m_K": null}, "ground_state": {"method": "r²SCAN+U", "program": "dft", "energy_above_hull_meV_per_atom": 41, "magnetic_order": "ferromagnetic", "kind_of_order_is_decided_in_this_method": false}, "notes_on_the_results": {"notes": ["The conductivity isn't settled, since at 600 K the calculated widths of its phonons are on average 16.4% of their frequencies, counting none as over 100%, and we trust this perturbation theory only up to 8%. The fitted force constants give no imaginary phonon.", "The solution itself came to 3.00 W/(m K), as a mean over directions. That and the figures below may be far off, and count as no values. In our tests, crystals that were too anharmonic mostly came out at 0.4 to 0.9 times their measured conductivities, but CuI at 4 times. The force constants were fitted to the forces in 86 randomly displaced supercells, with Born charges found by perturbation theory with PBEsol+U, on the crystal as relaxed in that, with a U of 2.4 eV on V.", "By direction, the solution came to 3.00 W/(m K) along a, 2.99 along b and 3.02 along c.", "The forces are those of the ferromagnetic state that was calculated, at 0 K. Its spins or orbitals then have less symmetry than the crystal, so the fit averages the force constants over their domains, and misses the harmonic forces by 1.4%. Heat that the spins carry is left out, and so is their scattering of phonons. That scattering would lower the lattice's part, above all where the spins are disordered. In our test at 300 K, MnF₂, MnO and MnTe, and NiO and Fe₂O₃ with a U, came out at 0.7 to 1.4 times their measured conductivities, but Cr₂O₃ at 3.4 times.", "The heat capacity is 3.69 MJ/(m³ K). In displacements as large as classical thermal motion's, the cubic forces are 19% of the harmonic ones. The strongest bonds set that figure, which says little of a loosely held atom. Over all the modes, most of which carry little heat, the phonons' widths are on average 16.4% of their frequencies. Four-phonon collisions make 26% of the scattering of those that carry the heat.", "Half of the heat is carried by phonons below 116 cm⁻¹, and nine tenths below 569, in a spectrum that reaches 915. Half is carried by free paths of over 2.7 nm, in modes that hold 0.71% of the heat capacity. Half is carried by phonons that are faster than 4.1 km/s, and half by those that live longer than 0.64 ps. These medians follow whichever modes still carry the heat, so more scattering can raise them.", "By frequency, in steps of 100 cm⁻¹ from zero, the shares of the heat are 44, 15, 6, 9, 10, 8, 2 and 3%, with 3% above 800. By branch, counted from the lowest at each wavevector, the first 6 carry 13, 28, 12, 4, 1 and 2%, and the other 42 together 41%.", "These are the 8 modes with the largest shares of the heat on this mesh of 550 wavevectors, each with its number of equivalent wavevectors, its frequency, speed and lifetime, and their joint share: branch 2 at q = (0, 1/5, 1/5), ×4, 51 cm⁻¹, 5.1 km/s, 18 ps, 8.2%; branch 2 at q = (0, 0, 1/5), ×2, 38 cm⁻¹, 5.4 km/s, 25 ps, 6.7%; branch 1 at q = (0, 1/5, 0), ×2, 33 cm⁻¹, 4.5 km/s, 24 ps, 4.9%; branch 3 at q = (1/11, 0, 0), ×2, 86 cm⁻¹, 9.7 km/s, 2.6 ps, 3.0%; branch 1 at q = (0, 2/5, 0), ×2, 64 cm⁻¹, 4.1 km/s, 22 ps, 2.7%; branch 3 at q = (1/11, 1/5, 0), ×4, 106 cm⁻¹, 9.1 km/s, 1.7 ps, 2.6%; branch 3 at q = (0, 1/5, 0), ×2, 69 cm⁻¹, 9.4 km/s, 3.0 ps, 2.6%; branch 2 at q = (0, 1/5, 2/5), ×4, 81 cm⁻¹, 4.9 km/s, 6.0 ps, 2.0%. The modes nearest Γ also stand for the longer waves that the mesh misses, so their shares, and those of the lowest frequencies, depend on the mesh. The four-phonon rates are sampled at random, so the lifetime and share of a mode that is scattered mostly that way can be far off.", "It would be 34% higher without four-phonon scattering, the same with one isotope of each element, and the same by relaxation times. Tunnelling between modes gives 45% of it, or 1.4 W/(m K), which is left out of the shares of the heat above. Our own correction for the longest sound waves, which phono3py's mesh samples poorly, gives 7% of the conductivity. In grains of 100 nm, whose walls scatter every phonon, it is 2.70 W/(m K), or 90% as much. Of the heat in those grains, tunnelling aside, half is carried below 202 cm⁻¹ and nine tenths below 595, and the lowest three branches carry 43%. With the bulk crystal's tunnelling, the conductivity within such a grain is 2.91 W/(m K) along a, 2.61 along b and 2.59 along c. Tunnelling isn't calculated again for the mean values without four-phonon scattering, with one isotope of each element and in grains, but is held at 1.4 W/(m K).", "By the fitted force constants, the lowest optical mode at Γ is 130 cm⁻¹, with 59% of its kinetic energy on O (29% on O3 and 17% on O2) and 41% on Al; and the lowest mode of the waves that double the cell, at q = (0, 0, 1/2), is 80 cm⁻¹, moving the atoms mostly along b, with 44% of its kinetic energy on O (17% on O3 and 14% on O2), 31% on V and 26% on Al.", "At 600 K its phonons are strongly damped. Heat then also shifts their frequencies, which is left out, and can change the value by a third or more.", "A separate calculation of its harmonic spectrum, by frozen waves, found no imaginary mode at its own wavevectors.", "The remaining notes are on the crystal's structure and ground state.", "The magnetic order is undecided, since the lowest states are too close to rank with confidence.", "The gap depends on the order: in r²SCAN+U and on the same k-points, another state, with opposed spins and no net moment, has a gap that is 0.11 eV wider."]}, "run_times": {"this_property": ["Drawing of randomly displaced supercells: 2 s on 4 vCPUs (AMD EPYC).", "r²SCAN+U single point, 86 runs (spin-polarised): from 28 s (48 atoms, 16 k-points) to 9.0 min (80 atoms, 30 k-points) on 16 vCPUs (AMD EPYC), summing to 2.4 h.", "r²SCAN+U single point, 4 runs (spin-polarised): from 11 min (64 atoms, 12 k-points) to 19 min (80 atoms, 10 k-points) on 16 vCPUs (AMD EPYC), summing to 59 min.", "PBEsol+U single point, 6 runs (16 atoms, spin-polarised): from 6 s (40 k-points, light settings) to 34 s (320 k-points) on 4 vCPUs (AMD EPYC), summing to 1.8 min.", "PBEsol+U search for the lowest filling of the orbitals, 2 runs (16 atoms, 24 k-points, spin-polarised, light settings): 8 to 36 s each on 4 vCPUs (AMD EPYC).", "PBEsol+U relaxation (16 atoms, 128 k-points, spin-polarised, 10 steps): 25 s on 16 vCPUs (AMD EPYC).", "PBEsol+U single point with band energies (16 atoms, 288 k-points, bands at 148 k-points, spin-polarised): 12 s on 16 vCPUs (AMD EPYC).", "PBEsol+U single point with band energies (16 atoms, 288 k-points, bands at 11 k-points, spin-polarised): 17 s on 4 vCPUs (AMD EPYC).", "PBEsol+U DFPT permittivity and Born charges with their ground state (16 atoms, 288 k-points, 1,152-point k-mesh for the field's response in a reduced basis, 1,536-point k-mesh for the sum of the electric susceptibility, spin-polarised): 5.9 min on 16 vCPUs (AMD EPYC).", "phono3py and FourPhonon, phonon Boltzmann transport with three-phonon scattering and randomly sampled four-phonon processes, after a fit of force constants to given forces (16 atoms, 550 three-phonon q-points): 3.8 min on 16 vCPUs (AMD EPYC).", "Together these used 57 vCPU-hours."]}}